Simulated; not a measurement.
{"material": "amorphous As₃₁Ge₂₆Ga₁₂Se₃₁", "nominal_atomic_percent": {"As": 31.0, "Ga": 12.0, "Ge": 26.0, "Se": 31.0}, "how_its_cells_were_made": "A learned potential (a NEP) cooled 6 melts of about 100 atoms (starting temperature 1200 K) at 0.7 K/ps, under 0.3 GPa, and another, PET-MAD, annealed them. VASP, in r²SCAN+rVV10 without spin, then relaxed each glass's atoms and volume at 0 K. The melts were cooled under a load, which was chosen to bring six trial glasses near their measured densities. So fast a quench leaves more disorder than a real glass has, and the composition may really crystallise or unmix.", "cell": "Number 3 of 6. One cell's values scatter about the glass's.", "atoms_in_the_cell": {"As": 30, "Ga": 12, "Ge": 25, "Se": 30}, "structure": {"method": "A learned potential's quench, last relaxed in r²SCAN+rVV10 by our DFT code.", "cubic_cell_side_angstrom": 13.664, "positions_angstrom": {"As": [[12.88, 7.01, 9.8], [6.91, 9.87, 12.67], [3.17, 11.04, 11.08], [1.46, 7.86, 8.96], [1.14, 6.42, 5.43], [12.38, 6.7, 1.76], [11.85, 5.93, 7.81], [13.09, 8.69, 3.05], [4.49, 7.76, 9.92], [10.08, 13.51, 2.78], [11.18, 8.6, 4.58], [12.98, 10.35, 11.39], [0.32, 13.5, 0.29], [10.64, 12.67, 8.84], [8.77, 0.37, 6.8], [0.86, 11.87, 7.84], [11.02, 11.02, 5.14], [8.23, 7.06, 1.35], [5.95, 6.16, 10.95], [1.61, 1.11, 12.27], [1.21, 8.59, 6.61], [8.94, 9.16, 11.42], [7.25, 12.57, 5.64], [12.51, 0.68, 5.91], [0.41, 0.19, 9.25], [12.11, 7.64, 13.17], [8.04, 10.3, 6.03], [11.91, 1.1, 8.3], [6.25, 7.62, 13.54], [12.19, 12.28, 3.38]], "Ga": [[6.37, 1.47, 2.35], [11.63, 5.44, 12.29], [4.7, 10.51, 4.18], [8.78, 4.66, 0.69], [7.52, 2.48, 6.57], [5.17, 4.62, 9.18], [13.19, 3.02, 5.52], [4.93, 13.58, 5.99], [8.64, 10.3, 8.65], [2.89, 3.39, 3.31], [8.37, 3.34, 10.78], [3.97, 8.32, 0.66]], "Ge": [[9.91, 3.34, 4.44], [10.27, 0.97, 4.94], [8.38, 9.28, 3.6], [12.11, 11.3, 7.39], [5.35, 9.9, 10.7], [2.77, 10.29, 13.4], [5.64, 7.65, 7.72], [1.11, 6.08, 1.59], [4.1, 4.75, 12.62], [7.62, 12.98, 3.23], [9.82, 8.31, 13.56], [6.3, 0.03, 9.33], [12.3, 10.52, 1.64], [5.92, 9.11, 5.75], [7.3, 1.16, 13.54], [2.6, 6.7, 3.52], [1.14, 10.25, 9.73], [2.86, 2.71, 0.18], [11.6, 2.19, 11.73], [0.39, 11.04, 13.52], [12.51, 7.94, 6.55], [12.43, 12.56, 10.59], [3.51, 13.26, 12.27], [2.2, 4.9, 7.16], [8.12, 7.08, 10.37]], "Se": [[3.98, 12.17, 0.64], [8.95, 4.35, 6.33], [6.8, 2.83, 8.99], [2.03, 2.89, 5.5], [5.39, 0.93, 11.73], [11.37, 9.2, 8.29], [6.56, 10.86, 2.52], [13.33, 4.07, 7.72], [7.09, 3.62, 12.87], [13.54, 4.97, 10.97], [9.45, 1.27, 11.02], [11.82, 13.54, 12.82], [8.15, 3.48, 2.74], [12.0, 4.36, 3.96], [3.22, 3.98, 10.44], [11.02, 3.71, 0.17], [3.1, 8.98, 2.88], [10.06, 10.54, 0.81], [9.78, 5.29, 10.47], [6.05, 10.97, 8.75], [5.65, 2.08, 5.03], [6.93, 7.46, 4.34], [3.38, 12.4, 4.62], [8.07, 7.53, 8.04], [4.39, 5.23, 3.13], [2.31, 6.74, 13.28], [5.04, 5.46, 6.91], [4.17, 0.4, 8.21], [3.58, 1.41, 2.16], [1.0, 3.65, 1.63]]}}, "density": {"method": "The volume that VASP's r²SCAN+rVV10 gave after the learned potential's quench.", "known_error": "It was about 4% under the measured density in 32 chalcogenide glasses and films.", "g_per_cm3": 4.73}, "thermal_conductivity": {"method": "Calculated by the harmonic theory of Allen and Feldman, in r²SCAN+rVV10 without spin, by our plane-wave PAW DFT code. That relaxed the cell's atoms again at its volume, to 0.003 eV/Å, and found its force constants by perturbation theory, at 420 eV and Γ. They were interpolated to 4×4×4 wavevectors, with the long-ranged forces of the Born charges. A mode's diffusivity sums its couplings to the others by the heat flux, and we gave that sum's delta function a Gaussian's standard deviation of 0.49 meV, which is four spacings of the lower half of the modes. The modes have Bose–Einstein statistics, and the structure is frozen at every temperature. Anharmonicity, the long free paths of sound waves, any electrons' heat and a film's interfaces are left out.", "known_error": "It usually reads low, and it failed its check on changes. For about 35 chalcogenide glasses and films at room temperature, it gave a median of about 0.75 of the measured value, and 0.6 to 1.15 for eight in ten. Most bulk selenides read about 0.7, as did Ge₂Sb₂Te₅, the best-measured film, while one laboratory's films and two Te-rich glasses mostly read high. It followed the changes among bulk Ge–Ga–Se glasses, but among like tellurides it did worse than assuming none. Other temperatures are unchecked, and many such glasses soften or crystallise below 600 K.", "at_300_k_w_per_m_k": 0.201, "along_x_y_and_z_at_300_k_w_per_m_k": [0.172, 0.209, 0.221], "by_temperature_w_per_m_k": {"100 K": 0.175, "150 K": 0.19, "200 K": 0.196, "250 K": 0.199, "300 K": 0.201, "400 K": 0.203, "500 K": 0.203, "600 K": 0.204}}, "dielectric_response": {"method": "Perturbation theory in r²SCAN+rVV10 by our DFT code, on one shifted k-point, with the ions' part from the harmonic modes at Γ. One soft mode can dominate that part in a cell.", "known_error": "These weren't checked against measurements, and defect levels in a quenched cell's gap can inflate them. In 99 chalcogenide cells the electronic constant was a median 6% above that of a method in VASP, and the static one 9%. In this cell, the program warned that the k-points may be too few for this response.", "electronic_dielectric_constant": 12.1, "static_dielectric_constant": 17.3, "mean_born_charges_e": {"As": -0.42, "Ga": 2.39, "Ge": 1.73, "Se": -1.98}}, "run_times": ["r²SCAN+rVV10 relaxation, perturbation theory with a field and Allen–Feldman sums in our DFT code (97 atoms): 2,591 s on 16 vCPUs (AMD EPYC)."]}